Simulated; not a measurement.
{"formula": "RbNaAt2", "space_group": "R-3m", "property": "refractive index and optical absorption", "method": {"name": "r²SCAN+rVV10 by independent particles, moved to HSE06's gap, without excitons, local fields, phonons or spin–orbit coupling", "program": "dft", "known_error": "In our tests on 54 crystals with direct gaps over 1.2 eV, it missed the refractive index measured below the gap by 3% on average, while Abbe numbers were about a quarter too high, and absorption near the edge was often only half the measured."}, "notes": ["The onsets rest on HSE06's gap, which is too narrow in such halides, and leave out excitons, which lower a real edge and so take back part of that error. In our tests on five, that gap lay from 1.5 eV under the measured edge of absorption to 0.3 above it.", "The remaining notes are on the crystal's structure and ground state.", "Nearly all the compounds of At from which the hull is built are copies of like elements' compounds, so a missing competing phase is likelier than usual.", "Spin–orbit coupling, left out unless a result names it, is strong in At. In our r²SCAN tests it raised four astatides' formation energies by 0.2 eV per At atom, lowered KAtF₄'s by as much, and narrowed the astatides' gaps by up to 0.9 eV.", "The gap in r²SCAN+rVV10 is typically 20 to 30% too narrow, by our tests.", "With spin–orbit coupling a gap in r²SCAN+rVV10 is usually too narrow, so it needn't be nearer the real one than the gap without."], "caution": "Some of these results are doubtful; see the notes after them.", "structure": {"cell": {"a": 4.915, "c": 24.844}, "sites": [["Rb", "3a", 0, 0, 0], ["Na", "3b", 0, 0, 0.5], ["At", "6c", 0, 0, 0.2384]], "relaxed_in": "r²SCAN+rVV10", "starting_structure": "a guess, made by putting other elements into another crystal's structure, with its cell estimated from like compounds, by learned potentials and a fit to DFT's volumes"}, "values": {"refractive_index_at_long_wavelengths": 1.88, "electronic_permittivity": 3.54, "refractive_index_at_589_nm": 1.95, "birefringence_at_long_wavelengths": 0.008, "birefringence_at_589_nm": 0.009, "abbe_number": 18, "onset_of_direct_absorption_at_1_per_μm_eV": 3.63, "onset_above_band_gap_eV": 0.02, "onset_of_direct_absorption_at_10_per_μm_eV": 4.55, "direct_absorption_at_589_nm_per_μm": 0, "efficiency_of_an_ideal_solar_cell_0.5_μm_thick_by_direct_absorption_percent": 0.7}, "ground_state": {"method": "r²SCAN+rVV10", "program": "dft", "energy_above_hull_meV_per_atom": 15, "magnetic_order": "none"}, "notes_on_the_results": {"notes": ["Every transition is moved up by 0.34 eV, which makes the least direct gap 3.62 eV, as in HSE06. That is also its band gap.", "The transition across r²SCAN+rVV10's least direct gap, at Γ, is allowed: its Kane energy 2|p|²/m is 9.84 eV, as a mean over polarisations (9.6 across c and 10 along c). That is summed over the 3 transitions within about 0.03 eV of the lowest.", "The polarisations' onsets lie close together: their spread, from where one reaches 1 per μm to where all do, is 0.01 eV.", "Up to 11 eV, the mean ε₂, smoothed by 0.1 eV, has peaks of 7.3 at 6.2 eV and 5.5 at 8.5 eV.", "Spin–orbit coupling, which is left out, narrows the least direct gap by 0.96 eV, and may move the onsets by as much. The Abbe number would be lower, with the edge so near to blue light. A solar cell's efficiency could be far from this one."]}, "run_times": {"this_property": ["HSE06 single point (4 atoms, 32 k-points): 4 s on 16 vCPUs (AMD EPYC).", "r²SCAN+rVV10 single point with independent-particle optics, 2 runs (4 atoms, 108 k-points): 19 s (1 k-point for the optics, 12 empty bands) and 3.4 min (30 empty bands, k·p interpolation between the k-points) on 4 vCPUs (Intel Xeon).", "Together these used 16 vCPU-minutes."]}}